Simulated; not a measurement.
{"formula": "Mn3FeAsP3", "space_group": "Pm", "property": "electric field gradients and quadrupole couplings", "method": {"name": "r²SCAN", "program": "dft", "known_error": "In our tests on 74 crystals, none a known magnet or with a U, 83 quadrupole couplings lay typically 10% from the measured ones, but small ones can be far off, and in four salts with nearly degenerate d orbitals Fe's Mössbauer splittings were mostly 1.6 to 3 times too large."}, "notes": ["The gradients are for atoms at rest. Vzz is the tensor's principal value of largest size. A coupling is the size of eQVzz/h, for the isotope's tabulated quadrupole moment Q (Stone, IAEA, INDC(NDS)-0833, 2021). A site's number counts its element's sites in the structure's order.", "The gradients are those of the magnetic state, whose order, uneven filling of the orbitals or slight distortion can give a site a gradient or an asymmetry that the structure's symmetry forbids. Where it makes a site's atoms differ, the largest is given. An NQR line leaves out the hyperfine field of that order, which would split it.", "The remaining notes are on the crystal's structure and ground state.", "r²SCAN puts the magnetic metals Cr, Fe and Co too low in energy beside many of their compounds, so one that has been made can seem unstable, most of all where that element is among its competing phases.", "r²SCAN can give a metal moments that are too large, or that the real one lacks, and can choose the wrong order."], "caution": "Some of these results are doubtful; see the notes after them.", "structure": {"cell": {"a": 5.326, "b": 3.256, "c": 5.945, "beta": 89.77}, "sites": [["Mn", "1a", 0, 0, 0], ["Mn", "1a", 0.4832, 0, 0.0902], ["Mn", "1b", 0.0025, 0.5, 0.617], ["Fe", "1b", 0.4895, 0.5, 0.5058], ["As", "1a", 0.7969, 0, 0.379], ["P", "1a", 0.3038, 0, 0.7237], ["P", "1b", 0.1943, 0.5, 0.2331], ["P", "1b", 0.6869, 0.5, 0.869]], "relaxed_in": "r²SCAN", "starting_structure": "a calculated one, made by putting other elements into a structure from the Materials Project or the Crystallography Open Database and relaxing it with the learned potential PET-OMat"}, "values": {"sites": {"Mn1": {"Vzz_1e21_V_per_m2": 2.97, "asymmetry": 0.34, "isotope": "55Mn", "quadrupole_coupling_size_MHz": 23.7, "highest_NQR_line_MHz": 6.97}, "Mn2": {"Vzz_1e21_V_per_m2": 3.02, "asymmetry": 0.96, "isotope": "55Mn", "quadrupole_coupling_size_MHz": 24.1, "highest_NQR_line_MHz": 6.41}, "Mn3": {"Vzz_1e21_V_per_m2": 2.92, "asymmetry": 0.81, "isotope": "55Mn", "quadrupole_coupling_size_MHz": 23.3, "highest_NQR_line_MHz": 6.35}, "Fe": {"Vzz_1e21_V_per_m2": -4.37, "asymmetry": 0.72}, "As": {"Vzz_1e21_V_per_m2": -10.1, "asymmetry": 0.31, "Vzz_axis": "at 15° to its shortest bond (to Mn)", "isotope": "75As", "quadrupole_coupling_size_MHz": 76.0, "highest_NQR_line_MHz": 38.6}, "P1": {"Vzz_1e21_V_per_m2": 3.25, "asymmetry": 0.88}, "P2": {"Vzz_1e21_V_per_m2": -3.08, "asymmetry": 0.52}, "P3": {"Vzz_1e21_V_per_m2": -4.51, "asymmetry": 0.97}}}, "ground_state": {"method": "r²SCAN", "program": "dft", "energy_above_hull_meV_per_atom": 64, "magnetic_order": "antiferromagnetic"}, "notes_on_the_results": {"notes": ["By Löwdin's projections, As's p orbital along the axis of Vzz holds 1.32 electrons, and the two across it 1.18 each on average. These counts move charge from anions to cations, so they compare only between sites with like neighbours, and to about 0.03 electron. In our tests an imbalance of under 0.2 electron followed the gradient poorly.", "At Mn1, Mn2, Mn3, Fe, P1, P2 and P3, a coarser mesh of k-points may change the gradient by up to a quarter, or by 0.04 × 10²¹ V/m² where it is small.", "Where the asymmetry is near 1, Vzz's sign and axis say little."]}, "run_times": {"this_property": ["r²SCAN single point with electric field gradients, 2 runs (16 atoms, spin-polarised): 61 s (440 k-points) and 2.1 min (900 k-points) on 16 vCPUs (AMD EPYC).", "r²SCAN single point (16 atoms, 440 k-points, spin-polarised): 83 s on 16 vCPUs (AMD EPYC).", "Together these used 72 vCPU-minutes."]}}